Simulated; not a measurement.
{"step": "Ni(acac)2* → Ni(acac)* + acac*", "abbreviations": {"acac": "acetylacetonate, C5H7O2"}, "face": "NiAl(100)", "about": "Part of a network of reactions for the thermal atomic layer deposition of NiAl on itself. The slab was cut from the crystal at rev-vdW-DF2's lattice (a = 2.881 Å), and is 8.6 Å thick, with its lowest 57% of atoms held and Al outermost. In rev-vdW-DF2 its surface energy is 26% above that of the lowest face that was tried, (110), at chemical potentials midway between those of the film's equilibria with its two neighbouring solids. In rev-vdW-DF2's tests of this slab with Cl, CO and an adatom, a finer k-mesh than the energies' moved an energy of adsorption by up to 0.02 eV (1.4%), a wider cell (where the site was the same) by 0.007 eV (0.4%), and more held layers by 0.03 eV (1.9%), where the percentages are of those energies' mean size.", "method": "Plane-wave PAW DFT in our DFT code. rev-vdW-DF2 made the structures and vibrations, from starts that learned potentials proposed, and r²SCAN+rVV10, optB88-vdW and RPBE are single points on those structures. optB88-vdW is close kin to rev-vdW-DF2, so their agreement shows little, and RPBE has no dispersion, so it binds large fragments too weakly. A star marks what is adsorbed. Each fragment is alone in its cell on a clean face, where a film that grows is crowded and rough. Energies are electronic, with no zero-point energy unless they say so. The slab is Al72Ni54, with its lowest 72 atoms held, in a cell of 1.49 nm² by 27.5 Å, with a dipole correction. Its k-mesh is 2×2 shifted for structures and 3×3 shifted for energies, which are extrapolated from a Gaussian smearing of 0.2 eV. Each energy had a search for lower electronic states. rev-vdW-DF2's also tested for a magnet, and the other methods have spin only where it found one. Wavenumbers are with the slab held still, so by the reduced mass the stretch of a bond to one of its atoms is too low, by up to about half where that atom is much the lighter. Reactants and products are each at their lowest found, and apart, from runs that aren't among those timed here. For a metal complex that any cycle doses, a whole silane, H2, O2, O3 and N2O, that is only among the forms in which it lands from the gas. Free molecules and solids were relaxed in rev-vdW-DF2 too, in cells and meshes of their own, and each method has one cutoff for them and the slab. Atoms count as bonded within 1.22 times the sum of their covalent radii plus 0.1 Å, and hollows of different stacking aren't told apart.", "search": "The learned potential PET-MAD began 32 scans, and refined the lowest, which it also tried at 24 other places. Another learned potential climbed from 32 copies of the lowest tops. A second search began from a low pose of Ni(acac)2* that DFT had relaxed. DFT tried 5 of the lowest paths, and a lower one may exist. Moves between sites and conformers are taken to be faster than the step. One calculator jumped between all these structures, which is the likely cause of any warning on its trajectory's energy.", "known_errors": ["Against 15 barriers of small molecules on Ru, Rh, Ir and NiAl, derived from measurements (three are those of functionals that match molecular beams, one of them RPBE), the mean absolute error was 0.41 eV (46% of the mean size) in rev-vdW-DF2, 0.50 (55%) in r²SCAN+rVV10, 0.35 (39%) in optB88-vdW and 0.16 (18%) in RPBE. On average rev-vdW-DF2 put the 7 from the gas 0.56 eV (77%) too low, the 5 splittings on the surface 0.29 eV (31%) too low and the 3 recombinations 0.28 eV (22%) too high. In rev-vdW-DF2, 29 differences between them of over 0.2 eV (0.87 on average) were 58% off, and 86% had the right sign. So rev-vdW-DF2 missed our pass mark (0.2 eV and 25%, with differences under 50% off and 85% right in sign). RPBE met it. Trends between faces are barely tested. No measured case had a halogen, a precursor or a large ligand, or was on Mo or a silicide.", "In all 26 whole reactions that were checked against tabulated enthalpies (of metal halides, carbonyls and RuO₄), all four methods put the way from the gaseous precursor to the film too far uphill, by a mean 1.6 to 1.9 eV a molecule (47% to 57% of the mean size). Their spread doesn't show this error, and how it's shared among the steps is unknown.", "A random 162 steps were searched again on PET-MAD alone, about three times as hard and from another seed. In rev-vdW-DF2 its top was over 0.1 eV lower (about 14% of a typical barrier) in 24, and that much higher in 11. Only 10 of the lower ones were converged saddles that lead to the products, and those were at most 0.5 eV lower.", "As a test of the program alone, VASP made r²SCAN+rVV10 single points on the same structures for 1099 steps of smaller fragments without spin. Its barriers differed from our DFT code's by a mean 0.004 eV (0.6% of their mean size), and by at most 0.03."], "outcome": "The top is a saddle that was converged on DFT's forces, with a negative curvature along its mode. DFT relaxations from its two sides gave the structures before and after it. Those could stop at 0.05 eV/Å, so either may be a shelf and no true minimum.", "top_above_the_reactants_eV": {"rev-vdW-DF2": 0.35, "r²SCAN+rVV10": 0.47, "optB88-vdW": 0.34, "RPBE": 0.35, "range": "0.13 eV, 34% of their mean size (0.13 eV without RPBE)"}, "top_above_the_free_molecule_eV": {"rev-vdW-DF2": -6.34, "r²SCAN+rVV10": -6.56, "optB88-vdW": -6.54, "RPBE": -3.41, "range": "3.15 eV, 55% of their mean size (0.22 eV without RPBE)", "signs": "agree"}, "reaction_energy_eV": {"rev-vdW-DF2": -0.8, "r²SCAN+rVV10": -0.6, "optB88-vdW": -0.92, "RPBE": -0.91, "range": "0.32 eV, 40% of their mean size (0.32 eV without RPBE)", "signs": "agree"}, "rates": {"about": "By transition-state theory, at kT/h over the highest in free energy of the top and the two sides, with no tunnelling, diffusion or count of equivalent paths. Where two fragments meet, a constant is per site, and is to be multiplied by both coverages. The adsorbate's atoms vibrate harmonically on a rigid slab, with imaginary modes and those under 50 cm⁻¹ raised to that, which understates the entropy of what is loosely bound.", "°C": [200, 300, 400], "forward": {"rev-vdW-DF2_zero_point_change_to_the_top_eV": -0.03, "rev-vdW-DF2_prefactor_over_the_top_at_300_°C_per_s": "4.8e+12", "log10_rate_constant_per_s": {"rev-vdW-DF2": [9.2, 9.9, 10.3], "r²SCAN+rVV10": [8.0, 8.8, 9.4], "optB88-vdW": [9.4, 10.0, 10.4], "RPBE": [9.2, 9.8, 10.3], "range": [1.4, 1.2, 1.0], "range_without_RPBE": [1.4, 1.2, 1.0]}}, "backward": {"rev-vdW-DF2_zero_point_change_to_the_top_eV": -0.01, "rev-vdW-DF2_prefactor_over_the_top_at_300_°C_per_s": "1.1e+13", "log10_rate_constant_per_s": {"rev-vdW-DF2": [0.8, 2.9, 4.5], "r²SCAN+rVV10": [1.6, 3.6, 5.1], "optB88-vdW": [-0.3, 2.0, 3.7], "RPBE": [-0.4, 2.0, 3.7], "range": [2.0, 1.6, 1.4], "range_without_RPBE": [1.9, 1.6, 1.4]}}, "from_the_gas": {"about": "Of an ideal gas that is trapped at every collision, and then either leaves or takes this step, on 15 sites a nm².", "collisions_per_site_and_s_at_10_Pa": [5000.0, 4600.0, 4200.0], "log10_chance_per_collision": {"rev-vdW-DF2": [0.0, 0.0, 0.0], "r²SCAN+rVV10": [0.0, 0.0, 0.0], "optB88-vdW": [0.0, 0.0, 0.0], "RPBE": [0.0, 0.0, 0.0], "range": [0.0, 0.0, 0.0], "range_without_RPBE": [0.0, 0.0, 0.0]}}}, "in_rev-vdW-DF2": {"apart": {"Ni(acac)2*": "Ni to 4 Al and 1 Ni; C to 1 Al (×3); O to 2 Al (×2); O to 1 Al (×2)", "Ni(acac)*": "Ni to 4 Al and 1 Ni; O to 1 Al (×2); C to 1 Al (×2)", "acac*": "C to 1 Al (×3); O to 2 Al (×2)"}, "along_the_path": {"before": {"eV_against_the_top_on_the_structures_mesh": -0.34, "parting_Ni1–O29_Å": 2.07, "bonded": "Ni to 4 Al and 1 Ni; C to 1 Al (×3); O to 2 Al (×2); O to 1 Al (×2)"}, "top": {"eV_against_the_top_on_the_structures_mesh": 0.0, "parting_Ni1–O29_Å": 2.77, "bonded": "Ni to 4 Al and 1 Ni; C to 1 Al (×3); O to 2 Al (×2); O to 1 Al (×2)"}, "after": {"eV_against_the_top_on_the_structures_mesh": -0.15, "parting_Ni1–O29_Å": 3.15, "bonded": "Ni to 4 Al and 1 Ni; C to 1 Al (×4); O to 2 Al (×3); O to 1 Al"}}, "at_the_top": {"bonds_to_the_slab_Å": {"Ni1–Al(s)": [2.26, 2.37, 2.56, 2.72], "Ni1–Ni(s)": [2.62], "C6–Al(s)": [2.18], "O7–Al(s)": [1.84, 2.01], "O15–Al(s)": [1.93, 2.01], "O21–Al(s)": [1.86], "C22–Al(s)": [2.19], "C24–Al(s)": [2.1], "O29–Al(s)": [1.83]}, "own_bonds_Å": {"C2–C6": 1.53, "C6–O7": 1.51, "Ni1–C8": 2.06, "C6–C8": 1.52, "Ni1–C10": 2.14, "C8–C10": 1.41, "C10–C11": 1.5, "C10–O15": 1.39, "C16–C20": 1.5, "C20–O21": 1.3, "C20–C22": 1.42, "C22–C24": 1.54, "C24–C25": 1.53, "C24–O29": 1.46}, "bader_charge_e": -5.77, "bader_charges_e": {"Ni1": -0.78, "C2": 0.02, "C6": -0.15, "O7": -1.39, "C8": -0.11, "C10": 0.4, "C11": 0.04, "O15": -1.44, "C16": 0.0, "C20": 0.69, "O21": -1.33, "C22": -0.44, "C24": -0.09, "C25": 0.02, "O29": -1.31}, "work_function_eV": {"clean": 4.24, "with_it": 3.48}, "d_band_centre_of_the_bonded_atoms_when_clean_eV": -1.97, "largest_move_of_a_slab_atom_Å": 0.28, "wavenumbers_cm-1": "98i 87 99 106 128 132 138 144 158 162 178 187 203 209 217 228 243 252 263 273 278 300 303 344 346 383 398 412 460 480 499 532 536 548 576 593 696 712 769 807 840 844 902 906 939 983 986 992 997 1002 1005 1045 1047 1075 1097 1135 1187 1237 1333 1341 1344 1353 1379 1384 1389 1404 1408 1410 1418 1420 1431 1444 1455 2814 2895 2903 2909 2910 2952 2959 2966 2967 2987 2988 3009 3034 3039", "structure_Å": "Ni1 0.00 0.00 1.28; C2 -2.81 -2.88 2.95; H3 -3.07 -2.18 3.76; H4 -3.75 -3.33 2.58; H5 -2.20 -3.69 3.37; C6 -2.05 -2.18 1.83; O7 -2.95 -1.07 1.34; C8 -0.84 -1.48 2.44; H9 -1.08 -0.96 3.39; C10 0.52 -1.82 2.28; C11 1.59 -1.59 3.31; H12 1.81 -2.56 3.81; H13 2.52 -1.23 2.86; H14 1.26 -0.88 4.08; O15 0.83 -2.75 1.30; C16 3.98 4.95 3.34; H17 4.78 5.53 2.86; H18 4.44 4.42 4.19; H19 3.19 5.61 3.71; C20 3.46 3.92 2.38; O21 4.37 3.20 1.80; C22 2.08 3.83 2.06; H23 1.46 4.53 2.64; C24 1.36 2.49 1.83; C25 0.68 2.11 3.15; H26 1.41 1.99 3.97; H27 -0.07 2.87 3.44; H28 0.12 1.15 3.05; O29 2.34 1.46 1.51; Ni(s) 0.07 0.52 -1.29; Al(s) 0.08 2.48 0.17; Al(s) -2.05 0.26 0.13; Al(s) 0.12 -1.67 -0.24; Al(s) 2.15 0.49 -0.02; Al(s) -1.92 -3.47 0.08; Al(s) -4.03 -1.55 -0.07; Al(s) 2.07 -3.50 0.03; Al(s) 4.08 2.49 0.11; Al(s) 2.08 4.61 0.01"}}, "notes": ["Whatever has over nine atoms other than H is in a wider cell than the rest. Each energy is taken against its own cell's clean slab."], "run_times": ["a search for a fragment's poses with the learned potential PET-MAD (155 atoms): 2,638 s on 16 vCPUs (AMD EPYC).", "a search for a step's saddles with the learned potential PET-MAD, 2 runs (155 atoms): 2,006 to 3,980 s each on 16 vCPUs (AMD EPYC, Intel Xeon).", "rev-vdW-DF2 search for a saddle and its ends in our DFT code, with the learned potential PET-MAD choosing the steps, 3 runs (155 atoms): 1,482 to 5,962 s each on 16 vCPUs (AMD EPYC, Intel Xeon).", "rev-vdW-DF2 relaxation of a slab in our DFT code (126 atoms): 69 s on 16 vCPUs (Intel Xeon).", "rev-vdW-DF2 single point on a slab in our DFT code, with a search for lower electronic states, 3 runs (126 to 155 atoms): 41 to 1,994 s each on 16 vCPUs (AMD EPYC, Intel Xeon).", "r²SCAN+rVV10 single point on a slab in our DFT code, with a search for lower electronic states, 2 runs (126 to 155 atoms): 236 to 311 s each on 16 vCPUs (AMD EPYC, Intel Xeon).", "optB88-vdW single point on a slab in our DFT code, with a search for lower electronic states, 2 runs (126 to 155 atoms): 90 to 259 s each on 16 vCPUs (AMD EPYC, Intel Xeon).", "RPBE single point on a slab in our DFT code, with a search for lower electronic states, 2 runs (126 to 155 atoms): 134 to 196 s each on 16 vCPUs (Intel Xeon).", "searches for saddles and their ends with a learned potential, and not DFT (155 atoms): 44 s on one shared H100.", "rev-vdW-DF2 force constants of an adsorbate by finite differences in our DFT code, 5 runs (155 atoms): 899 to 2,373 s each on 16 vCPUs (AMD EPYC, Intel Xeon)."]}